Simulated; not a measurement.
{"title": "SnCl₄(g) + H* → SnCl₃* + HCl(g), at a surface Ge atom on H-covered Ge(111)", "sort": "exchange with a surface group", "process": "epitaxy on Ge from the vapour, or its doping, pretreatment or contamination", "equation": "SnCl₄(g) + H* → SnCl₃* + HCl(g)", "surface": "H-covered Ge(111): unreconstructed. Each dangling bond bears H. The site is a surface Ge atom. In the equation, * marks a group on the surface.", "molecules": ["tin tetrachloride"], "series": [{"series": "exchange with a surface group, as the reaction changes (crystal: Ge; face: (111); cover of the other sites: H; at a surface Ge atom)", "what_changes": "the reaction", "here": "SnCl₄(g) + H* → SnCl₃* + HCl(g)"}, {"series": "exchange with a surface group, as the crystal changes (reaction: SnCl₄(g) + H* → SnCl₃* + HCl(g); face: (111); cover of the other sites: H)", "what_changes": "the crystal", "here": "Ge, at a surface Ge atom"}, {"series": "exchange with a surface group, as the face changes (reaction: SnCl₄(g) + H* → SnCl₃* + HCl(g); crystal: Ge; cover of the other sites: H; at a surface Ge atom)", "what_changes": "the face", "here": "(111)"}], "method": {"slab": "The slab has 8 atomic layers, and was built at the bulk's r²SCAN+rVV10 lattice constants. Its lowest two layers are held, as is the underside's ending of H. The top's reconstruction and cover were chosen, and weren't tested against others. For this record DFT relaxed all but the 27 held atoms of the slab's 90 (Ge₇₂H₁₈), in a periodic cell of 12.00 by 12.00 Å at 120° (1.25 nm²) that is 32.5 Å high.", "dft": "Plane-wave PAW DFT in our DFT code, with a cutoff of 510 eV (around which the plane waves fade out), a 2×2 mesh of k-points shifted from Γ by 0.5 and 0.5 of a step, Gaussian smearing of 0.02 eV and a dipole correction. Each gas is one molecule in a box, at the same cutoff. Structures were converged on r²SCAN+rVV10's own forces, to 0.03 eV/Å unless a doubt says otherwise, by our optimiser, in which a learned potential only chooses the next point. Each energy is then a single point with a search for lower electronic states, magnetic ones included. The values in HSE06-D3(BJ), rev-vdW-DF2 and RPBE are such single points on r²SCAN+rVV10's structures, and not those methods' own minima or saddles. RPBE has no dispersion term, so can put a state that dispersion binds, as it does a large adsorbed molecule, far too high.", "search": "Paths were searched with the potential PET-MAD (PET-MAD-S 1.6, learned from r²SCAN without spin), with D3(BJ) added. From 1 choice of reacting atoms it relaxed 142 poses with the bonds half made, tried to climb from 19 of them to saddles, and drove the bonds from 10 other starts, and found 14 paths, repeats included. 5 of the lowest paths were then tried in DFT. The record gives one that runs downhill from the gas if there is one, and otherwise the lowest, preferring those without side reactions. Each saddle has a negative curvature in DFT, and was followed down on both sides. A lower path, or another reaction altogether, may exist. Any barrier between the gas and the path's start wasn't searched for in DFT.", "clusters": "A value “on a cluster” is the slab's in HSE06-D3(BJ), plus the named method's less HSE06-D3(BJ)'s on H10Cl4Ge4Sn, which is cut from each structure around the reacting atoms, with H on its 9 cut bonds. A gas is its own cluster. Those runs are our DFT code's, all-electron and scalar-relativistic, with the functionals in x2c-TZVPPall with added diffuse functions, and with no counterpoise correction. Whatever the cluster leaves out, such as most of a molecule's binding by dispersion, stays the hybrid's. As a test of the cut, the change from r²SCAN+rVV10 to HSE06-D3(BJ) in the barrier differs by 0.04 eV between cluster and slab, or 3% of that value.", "zero_point_terms": "They are harmonic, from the vibrations of 10 atoms at and around the reacting bonds, with all the others held. Each is for r²SCAN+rVV10's own states, and needn't suit a method whose value is between others.", "warnings": "The optimiser's points go through the program's interface for dynamics, which can warn of a trajectory's energy whenever the search jumps to an unrelated structure. A real change of electronic state at a given structure shows against its single point, and is then listed as a doubt."}, "known_errors": ["This sort of step hasn't been checked against measurements. Where 17 of our saddles' energies from the gas were set against experiments, mostly for small molecules on silicon and metals, r²SCAN+rVV10 was off by 0.38 eV on average (70% of their mean size), and too low in 16. On the same structures the error was 0.30 eV (55%) in rev-vdW-DF2, 0.28 eV (51%) in RPBE.", "In 94 random steps of this kind, a second search with two to four times the tries found a path more than 0.1 eV lower, or one with no barrier, in 6, where barriers averaged 1.0 eV. Six slower ones hadn't ended, and neither search can find a mechanism that wasn't among its routes.", "On our structures, mostly of non-metals, VASP's single points repeated 133 of r²SCAN+rVV10's barriers to 0.008 eV on average (1% of their mean size), and 159 reaction energies to 0.012 eV (1%). A finer k-mesh moved such values by under 0.01 eV on average (under 1%), and by 0.17 eV at most.", "Energies are electronic ones, extrapolated to no smearing, with no zero-point, thermal or entropy terms and no spin–orbit coupling. They hold for this slab and coverage, and the slab's size wasn't varied for this case."], "doubts": ["Some of these results are doubtful; see the notes after them."], "reacting_bonds": {"site_and_mechanism": "the two bonds swap partners", "bonds_to_form": ["Sn91–Ge5", "Cl92–H89"], "bonds_to_break": ["Sn91–Cl92", "Ge5–H89"]}, "outcome": "One saddle was found on the path.", "values": [{"quantity": "barrier", "definition": "The energy of the saddle less that of the adsorbed complex. The path itself starts 0.12 eV above the latter, and no barrier between those two was calculated.", "eV": {"r²SCAN+rVV10": 1.49, "HSE06-D3(BJ)": 1.53, "rev-vdW-DF2": 1.33, "RPBE": 1.75, "ωB97M-V on a cluster": 1.87}, "agreement": "The slab's 3 methods with dispersion span 0.20 eV, or 13% of r²SCAN+rVV10's value.", "zero_point_term_to_add_eV": {"r²SCAN+rVV10": -0.11}}, {"quantity": "saddle's energy from the gas", "definition": "The energy of the saddle less that of the reactants apart. It's negative where the saddle lies below the gas's level.", "eV": {"r²SCAN+rVV10": 1.16, "HSE06-D3(BJ)": 1.02, "rev-vdW-DF2": 1.0, "RPBE": 1.97, "ωB97M-V on a cluster": 1.39}, "agreement": "The slab's 3 methods with dispersion agree on the sign, and span 0.16 eV, or 14% of r²SCAN+rVV10's value. RPBE, without dispersion, has the same sign as r²SCAN+rVV10.", "zero_point_term_to_add_eV": {"r²SCAN+rVV10": -0.1}}, {"quantity": "reverse barrier", "definition": "The energy of the saddle less that of the path's end.", "eV": {"r²SCAN+rVV10": 1.86, "HSE06-D3(BJ)": 2.08, "rev-vdW-DF2": 1.8, "RPBE": 1.97, "ωB97M-V on a cluster": 2.28}, "agreement": "The slab's 3 methods with dispersion span 0.28 eV, or 15% of r²SCAN+rVV10's value.", "zero_point_term_to_add_eV": {"r²SCAN+rVV10": -0.1}}, {"quantity": "largest rise", "definition": "Each method's own largest rise from one state to a later one, between the reactants and the products, among the states that it calculated. In r²SCAN+rVV10 it's from the adsorbed complex to the saddle.", "eV": {"r²SCAN+rVV10": 1.49, "HSE06-D3(BJ)": 1.53, "rev-vdW-DF2": 1.33, "RPBE": 1.97, "ωB97M-V on a cluster": 1.87}, "agreement": "The slab's 3 methods with dispersion span 0.20 eV, or 13% of r²SCAN+rVV10's value.", "zero_point_term_to_add_eV": {"r²SCAN+rVV10": -0.11}}, {"quantity": "adsorption energy", "definition": "The energy of the adsorbed complex less that of the reactants apart. It's negative where the gas binds, before it reacts. Only places near the reacting sites were searched.", "eV": {"r²SCAN+rVV10": -0.34, "HSE06-D3(BJ)": -0.52, "rev-vdW-DF2": -0.32, "RPBE": 0.22, "ωB97M-V on a cluster": -0.48}, "agreement": "The slab's 3 methods with dispersion agree on the sign, and span 0.20 eV, or 59% of r²SCAN+rVV10's value. RPBE, without dispersion, has the opposite sign to r²SCAN+rVV10.", "zero_point_term_to_add_eV": {"r²SCAN+rVV10": 0.01}}, {"quantity": "reaction energy", "definition": "The energy of the products apart less that of the reactants apart. It's negative where the step releases energy. The surface after was relaxed from this path's end, and may not be in its lowest form.", "eV": {"r²SCAN+rVV10": -0.44, "HSE06-D3(BJ)": -0.76, "rev-vdW-DF2": -0.55, "RPBE": -0.02, "ωB97M-V on a cluster": -0.62}, "agreement": "The slab's 3 methods with dispersion agree on the sign, and span 0.32 eV, or 73% of r²SCAN+rVV10's value.", "zero_point_term_to_add_eV": {"r²SCAN+rVV10": -0.04}}, {"quantity": "reaction energy before anything leaves", "definition": "The energy of the path's end less that of the reactants apart.", "eV": {"r²SCAN+rVV10": -0.71, "HSE06-D3(BJ)": -1.06, "rev-vdW-DF2": -0.8, "RPBE": 0.01, "ωB97M-V on a cluster": -0.89}, "agreement": "The slab's 3 methods with dispersion agree on the sign, and span 0.35 eV, or 49% of r²SCAN+rVV10's value.", "zero_point_term_to_add_eV": {"r²SCAN+rVV10": 0.0}}, {"quantity": "desorption energy of what leaves", "definition": "The energy of the products apart less that of the path's end. It includes the surface's relaxation afterwards, and no barrier to it was searched for.", "eV": {"r²SCAN+rVV10": 0.27, "HSE06-D3(BJ)": 0.3, "rev-vdW-DF2": 0.25, "RPBE": -0.03, "ωB97M-V on a cluster": 0.26}, "agreement": "The slab's 3 methods with dispersion agree on the sign, and span 0.05 eV, or 19% of r²SCAN+rVV10's value.", "zero_point_term_to_add_eV": {"r²SCAN+rVV10": -0.04}}], "rate_constants": {"about": "log₁₀ of rates in s⁻¹ over one saddle at one site, by harmonic transition-state theory. Each takes its method's energies, and r²SCAN+rVV10's quantum vibrations of the atoms that the zero-point terms cover, with those under 50 cm⁻¹ raised to that. The spread is that of the methods with dispersion. It isn't the whole error, since tunnelling, other paths, anharmonic motion and the other atoms' entropy are left out. None is given where a barrier is too low for the theory, or from a molecule that the method binds by under 3kT. They haven't been checked against measurements, and aren't rates of growth or etching.", "tables": [{"of": "From the gas over the saddle. It's for a free site and an ideal gas at 1 Torr, and holds while adsorbed molecules mostly desorb again. None is given where they would mostly fill the site.", "rates": [{"celsius": 300, "log10_per_second": {"r²SCAN+rVV10": -8.1, "HSE06-D3(BJ)": -6.9, "rev-vdW-DF2": -6.8, "RPBE": -15.3, "ωB97M-V on a cluster": -10.2}, "spread_in_decades": 3.4}, {"celsius": 400, "log10_per_second": {"r²SCAN+rVV10": -6.5, "HSE06-D3(BJ)": -5.5, "rev-vdW-DF2": -5.4, "RPBE": -12.7, "ωB97M-V on a cluster": -8.3}, "spread_in_decades": 2.9}, {"celsius": 500, "log10_per_second": {"r²SCAN+rVV10": -5.4, "HSE06-D3(BJ)": -4.5, "rev-vdW-DF2": -4.4, "RPBE": -10.7, "ωB97M-V on a cluster": -6.9}, "spread_in_decades": 2.5}]}, {"of": "From the adsorbed complex over the saddle. The molecule can desorb instead, so this doesn't rank gases by how readily they react.", "rates": [{"celsius": 300, "log10_per_second": {"r²SCAN+rVV10": 0.6, "HSE06-D3(BJ)": 0.2, "rev-vdW-DF2": 2.1, "RPBE": null, "ωB97M-V on a cluster": -2.7}, "spread_in_decades": 4.8}, {"celsius": 400, "log10_per_second": {"r²SCAN+rVV10": 2.5, "HSE06-D3(BJ)": 2.2, "rev-vdW-DF2": 3.7, "RPBE": null, "ωB97M-V on a cluster": -0.3}, "spread_in_decades": 4.0}, {"celsius": 500, "log10_per_second": {"r²SCAN+rVV10": 3.9, "HSE06-D3(BJ)": 3.6, "rev-vdW-DF2": 4.9, "RPBE": null, "ωB97M-V on a cluster": 1.4}, "spread_in_decades": 3.5}]}, {"of": "Backwards from the path's end over the saddle. The molecule can desorb instead, so this doesn't rank gases by how readily they react.", "rates": [{"celsius": 300, "log10_per_second": {"r²SCAN+rVV10": -3.9, "HSE06-D3(BJ)": -5.8, "rev-vdW-DF2": -3.4, "RPBE": null, "ωB97M-V on a cluster": -7.6}, "spread_in_decades": 4.2}, {"celsius": 400, "log10_per_second": {"r²SCAN+rVV10": -1.6, "HSE06-D3(BJ)": -3.2, "rev-vdW-DF2": -1.1, "RPBE": null, "ωB97M-V on a cluster": -4.7}, "spread_in_decades": 3.6}, {"celsius": 500, "log10_per_second": {"r²SCAN+rVV10": 0.1, "HSE06-D3(BJ)": -1.3, "rev-vdW-DF2": 0.5, "RPBE": null, "ωB97M-V on a cluster": -2.6}, "spread_in_decades": 3.1}]}]}, "states": {"about": "All of these are r²SCAN+rVV10's, unless a key names another method. An atom's number is its place in the cell, and a bonded neighbour is any atom within about 1.3 times the sum of the covalent radii, which at a saddle can be a mere contact. Energies count from the surface before the step, with any arriving gas far away. An imaginary wavenumber is from DFT's curvature along a direction that the optimiser's model gave, so its size is a lower limit. Stiff vibrations are the harmonic ones above 1300 cm⁻¹, of the atoms around the reacting bonds alone. Bader's charges are left out where their basins were doubtful, and on a slab with covalent bonds between like atoms, where their signs can mislead. Löwdin's are on another scale, and are too positive by the electrons that their orbitals miss, as their mean shows. A slab's gap and edges are those of the whole thin slab at its k-points, surface states and underside included, so they aren't the material's own. Those points omit Γ, so they can overstate even the slab's gap, and serve only to compare states. Where a molecule has no bound empty level, its LUMO is a state of its box. The dipole is the whole cell's, and is positive where its positive end is on top.", "in_order": [{"state": "the surface before the step", "is": "a minimum", "lengths_Å": {"Ge5–H89": 1.54}, "stiff_vibrations_per_cm": [2036], "bonded_neighbours_Å": {"Ge5": "H89 1.54, Ge18 2.44, Ge14 2.44, Ge17 2.44", "H89": "Ge5 1.54"}, "loewdin_charges_e": {"Ge5": 0.1, "H89": -0.02, "mean of all atoms": 0.03}, "gap_eV": {"r²SCAN+rVV10": 1.32, "HSE06-D3(BJ)": 1.65}, "band_edges_from_the_vacuum_eV": {"r²SCAN+rVV10": {"highest_filled": -4.62, "lowest_empty": -3.3}, "HSE06-D3(BJ)": {"highest_filled": -4.78, "lowest_empty": -3.13}}, "dipole_e_Å": 0.01}, {"state": "the arriving gas", "is": "a molecule of SnCl₄", "lengths_Å": {"Sn91–Cl92": 2.29}, "bonded_neighbours_Å": {"Sn91": "Cl92 2.29, Cl95 2.30, Cl93 2.30, Cl94 2.30", "Cl92": "Sn91 2.29"}, "loewdin_charges_e": {"Sn91": 1.33, "Cl92": -0.27, "mean of all atoms": 0.05}, "homo_lumo_gap_eV": {"r²SCAN+rVV10": 4.75, "HSE06-D3(BJ)": 5.72}}, {"state": "the adsorbed complex", "is": "a minimum off the path, the lowest that was found with the gas whole, which may lie at another site", "energy_eV": -0.34, "lengths_Å": {"Sn91–Cl92": 2.3, "Sn91–H89": 2.84, "Cl92–H89": 3.05}, "stiff_vibrations_per_cm": [2042], "bonded_neighbours_Å": {"H89": "Ge5 1.54", "Sn91": "Cl95 2.30, Cl94 2.30, Cl92 2.30, Cl93 2.30", "Cl92": "Sn91 2.30"}, "loewdin_charges_e": {"H89": -0.07, "Sn91": 1.31, "Cl92": -0.27, "mean of all atoms": 0.03}, "gap_eV": {"r²SCAN+rVV10": 0.71, "HSE06-D3(BJ)": 1.17}, "dipole_e_Å": -0.08}, {"state": "the path's start", "is": "a minimum", "energy_eV": -0.21, "lengths_Å": {"Sn91–Ge5": 5.06, "Cl92–H89": 2.93, "Sn91–Cl92": 2.3, "Ge5–H89": 1.53}}, {"state": "the saddle", "is": "a saddle", "energy_eV": 1.16, "lengths_Å": {"Sn91–Ge5": 3.1, "Cl92–H89": 1.79, "Sn91–Cl92": 2.65, "Ge5–H89": 1.78}, "angles_deg": {"Cl92–Sn91–Ge5": 75, "H89–Ge5–Sn91": 38, "Sn91–Cl92–H89": 49, "Ge5–H89–Cl92": 162}, "imaginary_wavenumber_per_cm": 794, "bonded_neighbours_Å": {"Ge5": "H89 1.78, Ge18 2.46, Ge17 2.46, Ge14 2.47, Sn91 3.10", "H89": "Ge5 1.78, Sn91 2.01", "Sn91": "H89 2.01, Cl95 2.32, Cl93 2.32, Cl94 2.37, Cl92 2.65, Ge5 3.10", "Cl92": "Sn91 2.65"}, "loewdin_charges_e": {"Ge5": 0.0, "H89": 0.08, "Sn91": 1.15, "Cl92": -0.35, "mean of all atoms": 0.03}, "gap_eV": {"r²SCAN+rVV10": 0.66, "HSE06-D3(BJ)": 1.01}, "dipole_e_Å": -0.66}, {"state": "the path's end", "is": "a minimum", "energy_eV": -0.71, "lengths_Å": {"Sn91–Ge5": 2.64, "Cl92–H89": 1.29, "Sn91–Cl92": 4.64, "Ge5–H89": 5.11}, "stiff_vibrations_per_cm": [2790], "bonded_neighbours_Å": {"Ge5": "Ge14 2.45, Ge18 2.45, Ge17 2.45, Sn91 2.64", "H89": "Cl92 1.29", "Sn91": "Cl94 2.34, Cl95 2.34, Cl93 2.37, Ge5 2.64", "Cl92": "H89 1.29"}, "loewdin_charges_e": {"Ge5": -0.06, "H89": 0.26, "Sn91": 1.0, "Cl92": -0.21, "mean of all atoms": 0.03}, "gap_eV": {"r²SCAN+rVV10": 1.3, "HSE06-D3(BJ)": 1.64}, "dipole_e_Å": -0.65}, {"state": "the surface after the step", "is": "a minimum", "lengths_Å": {"Sn91–Ge5": 2.64}, "bonded_neighbours_Å": {"Ge5": "Ge14 2.45, Ge18 2.45, Ge17 2.45, Sn91 2.64", "Sn91": "Cl93 2.34, Cl95 2.34, Cl94 2.34, Ge5 2.64"}, "loewdin_charges_e": {"Ge5": -0.07, "Sn91": 1.01, "mean of all atoms": 0.03}, "gap_eV": {"r²SCAN+rVV10": 1.3, "HSE06-D3(BJ)": 1.64}, "band_edges_from_the_vacuum_eV": {"r²SCAN+rVV10": {"highest_filled": -5.54, "lowest_empty": -4.24}, "HSE06-D3(BJ)": {"highest_filled": -5.72, "lowest_empty": -4.08}}, "dipole_e_Å": -0.62}, {"state": "the leaving gas", "is": "a molecule of HCl", "lengths_Å": {"Cl92–H89": 1.28}, "stiff_vibrations_per_cm": [2973], "bonded_neighbours_Å": {"H89": "Cl92 1.28", "Cl92": "H89 1.28"}, "loewdin_charges_e": {"H89": 0.28, "Cl92": -0.19, "mean of all atoms": 0.05}, "homo_lumo_gap_eV": {"r²SCAN+rVV10": 7.77, "HSE06-D3(BJ)": 8.29}}]}, "structures": {"about": "Positions in Å of the reacting groups and the atoms that hold them, with the vacuum along +z. The slab is periodic in its plane, so two bonded atoms may be printed a cell apart. The minima and saddles are r²SCAN+rVV10's.", "the path's start": "Ge5 2.01 5.77 18.07; Ge14 2.01 3.45 17.31; Ge17 0.01 6.92 17.31; Ge18 4.01 6.92 17.31; H89 2.02 5.77 19.60; Sn91 1.98 5.72 23.13; Cl92 0.35 4.78 21.80; Cl93 2.88 4.08 24.45; Cl94 3.65 6.67 21.87; Cl95 1.01 7.35 24.43", "the saddle": "Ge5 2.02 5.78 18.10; Ge14 2.01 3.43 17.36; Ge17 -0.02 6.94 17.36; Ge18 4.07 6.96 17.41; H89 1.24 5.31 19.63; Sn91 2.35 5.96 21.17; Cl92 0.08 4.64 20.81; Cl93 3.18 4.08 22.26; Cl94 4.40 7.16 21.13; Cl95 1.14 7.59 22.30", "the path's end": "Ge5 2.00 5.76 17.99; Ge14 2.01 3.41 17.32; Ge17 -0.03 6.95 17.32; Ge18 4.04 6.94 17.33; H89 -0.58 3.57 21.81; Sn91 1.99 5.80 20.63; Cl92 -1.85 3.40 21.66; Cl93 1.83 3.66 21.64; Cl94 3.87 6.74 21.65; Cl95 0.17 6.91 21.60"}, "notes_on_the_results": {"doubts": ["Another proposed path, which might be lower, came to nothing in DFT. It reacted in another way first."]}, "run_times": ["relaxations with the learned potential PET-MAD and D3(BJ) (90 atoms): 14 s on 8 vCPUs (Intel Xeon).", "search for the step's paths with the learned potential PET-MAD and D3(BJ) (95 atoms): 1,666 s on 16 vCPUs (AMD EPYC).", "r²SCAN+rVV10 relaxation in our DFT code, with the learned potential PET-MAD choosing the steps, 4 runs (90 to 95 atoms): 102 to 674 s each on 16 vCPUs (AMD EPYC, AMD EPYC 9755, Intel Xeon, Intel Xeon 6975P-C).", "r²SCAN+rVV10 single point in our DFT code, with a search for lower electronic states, 7 runs (90 to 95 atoms): 167 to 338 s each on 16 vCPUs (AMD EPYC, Intel Xeon).", "r²SCAN+rVV10 relaxation of a molecule in our DFT code, with the learned potential PET-MAD choosing the steps, 2 runs (2 to 5 atoms): 12 to 24 s each on 8 vCPUs (AMD EPYC, Intel Xeon).", "r²SCAN+rVV10 single point of a molecule in our DFT code, with a search for lower electronic states, 2 runs (2 to 5 atoms): 16 to 21 s each on 8 vCPUs (AMD EPYC, Intel Xeon).", "r²SCAN+rVV10 search for saddles and their ends in our DFT code, with the learned potential PET-MAD choosing the steps (95 atoms): 5,885 s on 16 vCPUs (AMD EPYC).", "rev-vdW-DF2 single point of a molecule in our DFT code, with a search for lower electronic states, 2 runs (2 to 5 atoms): 15 to 41 s each on 8 vCPUs (AMD EPYC, Intel Xeon).", "RPBE single point of a molecule in our DFT code, with a search for lower electronic states, 2 runs (2 to 5 atoms): 8 to 28 s each on 8 vCPUs (AMD EPYC, Intel Xeon).", "HSE06-D3(BJ) single point of a molecule in our DFT code, with a search for lower electronic states, 2 runs (2 to 5 atoms): 21 to 40 s each on 8 vCPUs (AMD EPYC, Intel Xeon).", "rev-vdW-DF2 single point in our DFT code, with a search for lower electronic states (90 atoms): 186 s on 16 vCPUs (Intel Xeon 6975P-C).", "RPBE single point in our DFT code, with a search for lower electronic states (90 atoms): 139 s on 16 vCPUs (Intel Xeon).", "HSE06-D3(BJ) single point in our DFT code, with a search for lower electronic states (90 atoms): 1,370 s on 16 vCPUs (Intel Xeon).", "rev-vdW-DF2 single points on 4 structures in our DFT code, with a search for lower electronic states (95 atoms): 880 s on 16 vCPUs (AMD EPYC).", "RPBE single points on 4 structures in our DFT code, with a search for lower electronic states (95 atoms): 675 s on 16 vCPUs (AMD EPYC).", "HSE06-D3(BJ) single points on 4 structures in our DFT code, with a search for lower electronic states (95 atoms): 106 s on one H100.", "r²SCAN+rVV10 force constants by finite differences in our DFT code, 5 runs (90 to 95 atoms): 658 to 1,752 s each on 16 vCPUs (AMD EPYC, Intel Xeon).", "r²SCAN+rVV10 force constants by finite differences in our DFT code, 2 runs (2 to 5 atoms): 69 to 138 s each on 8 vCPUs (AMD EPYC, Intel Xeon).", "single points of a molecule or a capped cluster in HSE06-D3(BJ), ωB97M-V, r²SCAN+rVV10, in a triple-zeta basis, in our DFT code, 7 runs (2 to 19 atoms): 5 to 49 s each on 8 vCPUs (AMD EPYC, Intel Xeon)."]}